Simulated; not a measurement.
{"formula": "Ba2Pd6AgSb", "space_group": "C2/m", "property": "relaxed structure and formation energy", "method": {"name": "r²SCAN", "program": "dft", "known_error": "On alloys and other crystals with few anions or none in our tests, it missed measured formation enthalpies by 0.05 eV per atom and volumes by 1.5% on average. Its competing phases and elements may have used any of our builds. Put on one zero, their energies agreed within 0.13 meV per atom in nine of ten, but about one magnetic run in fifty ended in another state."}, "notes": ["A learned potential took the relaxation's first steps, and DFT finished it. No distortion of lower symmetry was looked for, except any that an order of spins or orbitals brings, so the crystal may be unstable against one.", "The values with spin–orbit coupling rest on a further run, with no atom moved. All the others leave it out.", "The hull is built from a list of measured and predicted phases of these elements, in the same method. Most of those were relaxed by a learned potential and then loosely by DFT, which in a few left the potential's cell as it was.", "In our tests the cohesive energies of 22 transition metals missed by 0.4 eV per atom on average, and a compound carries its elements' errors in proportion.", "The states at the Fermi level are averaged over about 0.1 eV.", "A label such as Pd1 counts that element's sites, in the structure's order.", "The formation energy is relative to bcc Ba, fcc Pd (ferromagnetic in r²SCAN, unlike the real metal; the moments lower that metal by about 10 meV per Pd atom), fcc Ag and rhombohedral Sb.", "Our list of phases has no other structure of this formula, so none was compared."], "structure": {"cell": {"a": 12.656, "b": 5.62, "c": 8.962, "beta": 132.97}, "sites": [["Ba", "4i", 0.2642, 0, 0.805], ["Pd", "4i", 0.2481, 0, 0.4043], ["Pd", "8j", 0.0153, 0.2403, 0.2775], ["Ag", "2a", 0, 0, 0], ["Sb", "2d", 0, 0.5, 0.5]], "relaxed_in": "r²SCAN", "before_relaxation": {"source": "a calculated one from the Alexandria database", "space_group": "C2/m", "cell": {"a": 12.715, "b": 5.698, "c": 9.036, "beta": 132.67}, "sites": [["Ba", "4i", 0.2643, 0, 0.803], ["Pd", "4i", 0.2485, 0, 0.4058], ["Pd", "8j", 0.0143, 0.2409, 0.2773], ["Ag", "2a", 0, 0, 0], ["Sb", "2d", 0, 0.5, 0.5]]}}, "values": {"formation_energy_eV_per_atom": -0.516, "energy_above_hull_meV_per_atom": 72, "cohesive_energy_eV_per_atom": 3.93, "band_gap_eV": 0.0, "states_at_fermi_level_per_eV_per_atom": 0.36, "unenhanced_sommerfeld_coefficient_mJ_per_K2_per_mol_of_atoms": 0.84, "density_g_per_cm3": 8.14, "volume_Å3_per_atom": 23.32, "magnetic_order": "none", "formation_energy_with_spin_orbit_eV_per_atom": -0.512, "band_gap_with_spin_orbit_eV": 0.0, "states_at_fermi_level_with_spin_orbit_per_eV_per_atom": 0.35, "dimensions_of_bonding": 3, "is_polar": false, "nearest_neighbours_Å": {"Pd–Sb": 2.58, "Pd–Ag": 2.72, "Ba–Pd": 3.32}, "neighbours": {"Ba": "11 Pd at 3.32 to 3.71 Å, 2 Ag at 3.57 Å and 2 Sb at 3.75 Å", "Pd1": "1 Sb at 2.68 Å, 6 Pd (2 at 2.69, 2 at 2.75 and 2 at 3.28 Å), 1 Ag at 2.73 Å and 3 Ba (2 at 3.32 and 1 at 3.46 Å)", "Pd2": "1 Sb at 2.58 Å, 4 Pd at 2.69 to 2.92 Å, 1 Ag at 2.72 Å and 4 Ba at 3.36 to 3.71 Å", "Ag": "6 Pd (4 at 2.72 and 2 at 2.73 Å) and 4 Ba at 3.57 Å", "Sb": "6 Pd (4 at 2.58 and 2 at 2.68 Å) and 4 Ba at 3.75 Å"}, "lowest_mixture_of_other_formulas": [{"formula": "BaPd3Sb", "space_group": "I4_1md", "share_of_atoms": 0.5, "formation_energy_eV_per_atom": -0.74, "structure_is_by_analogy": true}, {"formula": "Ba3Pd7Ag2", "space_group": "R-3m", "share_of_atoms": 0.3, "formation_energy_eV_per_atom": -0.526, "structure_is_from": "Alexandria"}, {"formula": "BaPd4Ag", "space_group": "Cmmm", "share_of_atoms": 0.15, "formation_energy_eV_per_atom": -0.374, "structure_is_from": "our own calculations"}, {"formula": "PdAg", "space_group": "R-3m", "share_of_atoms": 0.05, "formation_energy_eV_per_atom": -0.076, "structure_is_from": "the Materials Project"}], "energy_above_that_mixture_meV_per_atom": 72}, "notes_on_the_results": {"notes": ["No lower state came from starting with parallel spins."]}, "run_times": {"relaxation_and_ground_state": ["The learned potential PET-MAD, first guess at the structure, which DFT may not use (10 atoms): 20 s on 4 vCPUs (AMD EPYC).", "r²SCAN single point, 2 runs (10 atoms): 16 s (160 k-points, light settings) and 30 s (45 k-points, spin-polarised) on 4 vCPUs (Intel Xeon).", "r²SCAN single point, 3 runs (10 atoms): from 10 s to 17 s (both of those: 160 k-points, spin-polarised, light settings) on 16 vCPUs, summing to 41 s.", "r²SCAN relaxation (10 atoms, 180 k-points, 6 steps): 13 s on 16 vCPUs (AMD EPYC).", "r²SCAN single point with band energies (10 atoms, 240 k-points, bands at 276 k-points): 35 s on 16 vCPUs (AMD EPYC).", "r²SCAN single point with density of states (10 atoms, 100 k-points, 800-point k-mesh for the density of states): 12 s on 16 vCPUs (AMD EPYC).", "r²SCAN+SOC single point with density of states (10 atoms, 100 k-points, 800-point k-mesh for the density of states): 70 s on 16 vCPUs (AMD EPYC).", "Together these used 50 vCPU-minutes."]}}